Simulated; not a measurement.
{"formula": "MgCr2O4", "space_group": "Cmcm", "property": "the elastic constants, and the bulk, shear and Young's moduli", "method": {"name": "small strains, starting from the crystal as relaxed in PBEsol", "program": "our DFT code", "run_in": "PBEsol", "as_run": ["Our DFT code strained the relaxed crystal, in PBEsol."], "in_general": "The cell is strained slightly along each independent direction, its atoms are relaxed, and the elastic constants are read from the stresses, in the ground state's own method and magnetic order. The moduli are Hill's means for a dense polycrystal at 0 K. They say how a perfect crystal gives at first, and nothing of when it yields or breaks. Our DFT code, VASP or ABINIT gives the forces and stresses, and our own scripts fit the constants to them. Outside our DFT code they also relax the atoms, and they correct VASP's stress for its cutoff."}, "notes": ["Our DFT code strained the relaxed crystal, in PBEsol."], "structure": {"cell": {"a": 2.785, "b": 9.502, "c": 9.656}, "sites": [["Mg", "4c", 0, 0.1129, 0.25], ["Cr", "8f", 0, 0.3665, 0.0721], ["O", "4a", 0, 0, 0], ["O", "4c", 0, 0.4593, 0.25], ["O", "8f", 0, 0.2732, 0.6146]], "relaxed_in": "PBEsol", "starting_structure": "a calculated one from the Materials Project"}, "values": {"bulk_modulus_in_GPa": 201, "shear_modulus_in_GPa": 103, "Young's_modulus_in_GPa": 263}, "notes_on_the_results": {"notes": ["Elastic constants in GPa (atoms relaxed under strains of about 1%, x along a and y in the plane of a and b, averaged over magnetic domains): C₁₁ = 351, C₁₂ = 125, C₁₃ = 80.0, C₂₂ = 368, C₂₃ = 152, C₃₃ = 381, C₄₄ = 121, C₅₅ = 52.0, C₆₆ = 128.", "A polycrystal, by Hill's mean: bulk modulus 201 GPa, shear modulus 103 GPa, Young's modulus 263 GPa, Poisson's ratio 0.28."]}, "run_times": {"this_calculation": ["Our DFT code, PBEsol relaxation in a fixed cell for the elastic constants, 9 runs (28 atoms, 90 k-points, spin-polarised): from 13 s (2 steps) to 55 s (5 steps) on 16 vCPUs, summing to 4.8 min."]}}